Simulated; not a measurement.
{"formula": "Sr3TeO4I2", "space_group": "Amm2", "property": "orbital make-up of the electronic states", "method": {"name": "r²SCAN, with Löwdin's projections of the states", "program": "our DFT code", "known_error": "In our tests on 61 crystals, our DFT code and VASP agreed within 0.05 eV on a centre and 1 point on a share nine times in ten, but another choice of orbitals often changes a share by 10 to 60% of itself, and typically moves a centre by 0.1 eV, or by 0.3 for an early metal's d and 0.7 for a metal's p."}, "notes": ["Our DFT code projects the states on free atoms' orbitals, made orthogonal by Löwdin's method, and our own script averages over energy, so counts and shares are approximate.", "A shell's centre is the mean energy of the middle 80% of its filled states, over all its element's atoms, and its marks are the means around their 10% and 90% points. Its count includes its share of the bonds, so a formally empty shell has one too.", "What a shell has below the lowest energy that is counted, as in the 2s bands of N, O and F, is left out, so its count can be short.", "Energies are from the valence-band top, and states are counted down to −12 eV, or −17 for Te 5s. A shell may have gaps between its marks, so its centre is a mean and needn't be a level. Weight in a distant band can pull a mark far out, and the centre too.", "The shares of the highest filled and the lowest empty state are means over any states that are degenerate with them. Those within 0.3 eV can differ, since a flatter band nearby can outweigh that state.", "The rest of the states lies in shells that aren't named, such as most elements' outer s, or in no orbital, as between the atoms. At the lowest empty state it is so large that the named shells are a poor description. Most metals' empty p shells aren't projected on, so their neighbours' counts and shares take in part of that weight.", "The empty d shell of Sr is projected on for the shares, and not for the counts.", "The d shell of Sr is wide enough to take in part of the neighbours' states, so its weight in the filled states can be too high.", "These states are calculated without spin–orbit coupling, which would split I 5p and Te 5p.", "The remaining notes are on the crystal's structure and ground state.", "The gap in r²SCAN is typically 20 to 30% too narrow, by our tests."], "structure": {"cell": {"a": 5.8, "b": 5.813, "c": 13.831}, "sites": [["Sr", "2a", 0, 0, 0], ["Sr", "2a", 0, 0, 0.3239], ["Sr", "2b", 0.5, 0, 0.5026], ["Te", "2b", 0.5, 0, 0.8533], ["I", "2a", 0, 0, 0.6445], ["I", "2b", 0.5, 0, 0.1561], ["O", "8f", 0.2731, 0.2267, 0.9057]], "relaxed_in": "r²SCAN", "starting_structure": "a calculated one, made by putting other elements into a structure from the Materials Project or the Crystallography Open Database and relaxing it with the learned potential PET-OMat"}, "values": {"filled_shells": {"Te 5s": {"electrons_per_atom": 1.4, "centre_eV": -8.15, "lower_mark_eV": -10.3, "upper_mark_eV": -0.4}, "Te 5p": {"electrons_per_atom": 2.0, "centre_eV": -3.84, "lower_mark_eV": -4.5, "upper_mark_eV": -0.6}, "I 5p": {"electrons_per_atom": 5.7, "centre_eV": -1.52, "lower_mark_eV": -2.5, "upper_mark_eV": -0.5}, "O 2p": {"electrons_per_atom": 5.2, "centre_eV": -1.91, "lower_mark_eV": -4.4, "upper_mark_eV": -0.5}}, "shares_within_0.3_eV_of_the_valence_band_top_percent": {"O 2p": 54, "I 5p": 16, "Te 5p": 14, "Te 5s": 10, "Sr 4d": 4, "the rest": 3}, "shares_within_0.3_eV_of_the_conduction_band_bottom_percent": {"Sr 4d": 28, "Te 5p": 22, "O 2p": 11, "Te 5s": 5, "I 5p": 2, "the rest": 30}, "shares_of_the_highest_filled_state_percent": {"O 2p": 59, "Te 5p": 15, "I 5p": 11, "Te 5s": 10, "Sr 4d": 1, "the rest": 4}, "shares_of_the_lowest_empty_state_percent": {"Sr 4d": 23, "Te 5p": 21, "O 2p": 8, "Te 5s": 3, "I 5p": 1, "the rest": 44}}, "ground_state": {"method": "r²SCAN", "program": "our DFT code", "energy_above_hull_meV_per_atom": 0, "magnetic_order": "none"}, "run_times": {"this_property": ["Our DFT code, r²SCAN single point with density of states, 2 runs (10 atoms, 5×5×5 k-mesh, 1,210-point k-mesh for the density of states): 25 to 26 s each on 16 vCPUs (AMD EPYC).", "Of these, the runs added for the analysis of the shells (methods run: r²SCAN) used 6.9 vCPU-minutes.", "Of these, the runs added for the analysis of the band edges (methods run: r²SCAN) used 6.7 vCPU-minutes.", "A calculation may also rest on runs that weren't added for it."]}}